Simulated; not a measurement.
{"formula": "TlSbP2S6", "space_group": "P2_1", "property": "piezoelectric response", "method": {"name": "r²SCAN+rVV10, from the Berry phases and stresses of strained cells, the Born charges and the vibrations at Γ, at 0 K, with the response to a field in r²SCAN", "program": "dft", "known_error": "In our tests of r²SCAN on three crystals like wurtzite, d₃₃ was 2 to 20% from the measured one, and a soft crystal's coefficients, or those whose electrons' and atoms' parts largely cancel, can be much further off."}, "notes": ["The coefficients are the independent ones of one domain, in Voigt's notation, with x along a and y in the plane of a and b. e is for a held strain, and d for a free crystal. Both change sign in the inverted crystal.", "The values leave out spin–orbit coupling.", "The remaining notes are on the crystal's structure and ground state.", "The gap in r²SCAN+rVV10 is typically 20 to 30% too narrow, by our tests."], "values": {"largest_longitudinal_e_C_per_m2": 0.41, "largest_longitudinal_d_pC_per_N": 15.7, "largest_shear_d_pC_per_N": 24.3, "size_of_hydrostatic_d_pC_per_N": 14.3, "largest_longitudinal_g_mV_m_per_N": 124, "largest_thickness_coupling_k2_percent": 4.2, "largest_shear_thickness_coupling_k2_percent": 3.9, "largest_clamped_film_e31f_C_per_m2": 0.31, "largest_harvesting_figure_GPa": 0.54, "e_C_per_m2": {"e14": 0.12, "e16": -0.24, "e21": -0.34, "e22": -0.32, "e23": -0.15, "e25": 0.05, "e34": 0.08, "e36": -0.04}, "d_pC_per_N": {"d14": 11.0, "d16": -24.0, "d21": -5.6, "d22": -13.7, "d23": 5.0, "d25": 3.3, "d34": 5.3, "d36": -5.3}, "elastic_constants_GPa": {"C11": 39.3, "C12": 15.4, "C13": 16.1, "C22": 24.2, "C23": 18.4, "C33": 35.0, "C44": 18.1, "C55": 14.1, "C66": 11.4, "C15": 2.4, "C25": 0.0, "C35": 3.6, "C46": 3.1}}, "structure": {"cell": {"a": 6.592, "b": 7.667, "c": 9.597, "beta": 91.13}, "sites": [["Tl", "2a", 0.1898, 0, 0.006], ["Sb", "2a", 0.3159, 0.7119, 0.4834], ["P", "2a", 0.1939, 0.2917, 0.3259], ["P", "2a", 0.3002, 0.5106, 0.1916], ["S", "2a", 0.0707, 0.7062, 0.7529], ["S", "2a", 0.0897, 0.6964, 0.2291], ["S", "2a", 0.1683, 0.4069, 0.5206], ["S", "2a", 0.3309, 0.4247, 0.0003], ["S", "2a", 0.4123, 0.1014, 0.3245], ["S", "2a", 0.441, 0.0863, 0.6991]], "relaxed_in": "r²SCAN+rVV10", "starting_structure": "a calculated one from the Materials Project"}, "ground_state": {"method": "r²SCAN+rVV10", "program": "dft", "energy_above_hull_meV_per_atom": 0, "magnetic_order": "none"}, "notes_on_the_results": {"notes": ["The longitudinal e is largest in size along (x, y, z) = (−0.67, 0.74, 0.10), at −0.41 C/m². Of that, +0.12 comes from the electrons with the atoms held, and −0.53 from the atoms' shifts.", "A plate's most nearly longitudinal thickness vibration has a coupling k² of up to 4.2%, with the plate's normal along (x, y, z) = (−0.46, 0.88, 0.13). Along it, the static permittivity with the cell held is 13.2, and the stiffness against stretching is 29 GPa. A shear thickness vibration's k² is up to 3.9%, with the normal along (x, y, z) = (−0.98, 0.00, 0.22). Its motion is along (x, y, z) = (0.00, 1.00, 0.00), with an e of 0.24 C/m² in size and a stiffness at zero field of 10.4 GPa. The static permittivity along that normal is 15.8.", "In a film that its substrate holds in the plane, the transverse coefficient e₃₁,f, which is the charge on its faces for a stretch in the plane, is up to 0.31 C/m² in size, with the film's normal along (x, y, z) = (0.33, 0.55, 0.76). With that normal, e₃₁,f is −0.31 C/m² for a stretch along (x, y, z) = (0.39, 0.66, −0.65), against −0.08 for one across that. Of the −0.31, −0.06 comes from the electrons with the atoms held, and −0.25 from the atoms' shifts. The harvesting figure e₃₁,f²/ε is up to 0.54 GPa, with the normal along (x, y, z) = (0.26, 0.61, 0.75), where the film's relative permittivity is 19.5.", "In size, the largest longitudinal d is 15.7 pC/N, along (x, y, z) = (0.62, 0.78, −0.07). The largest voltage coefficient g of a plate with electrodes on its faces, which is d over the free crystal's permittivity, both along its normal, is 124 mV m/N, along (x, y, z) = (−0.49, 0.87, 0.09). The largest shear coefficient of any cut is 24.3 pC/N in size, with the field along (x, y, z) = (−1.00, 0.00, 0.10), and the shear in a plane that contains the field. The hydrostatic coefficient, which is the polarisation that an equal pressure on all sides gives, is 14.3 pC/N in size. For a field along the polar axis, in whichever sense gives the larger result, the least of the three principal strain coefficients is −5.3 pC/N."]}, "run_times": {"this_property": ["r²SCAN+rVV10 finite-difference Γ-point phonons with their ground state (20 atoms, 36 k-points): 5.3 min on 16 vCPUs (AMD EPYC).", "r²SCAN DFPT permittivity and Born charges with their ground state (20 atoms, 36 k-points, further k-points of its own for the field's response): 11 min on 4 vCPUs (AMD EPYC 7R43).", "r²SCAN+rVV10 single point with Berry-phase polarisation, 5 runs (20 atoms, 48 k-points): 7 to 14 s each on 16 vCPUs, summing to 47 s.", "r²SCAN+rVV10 single point with Berry-phase polarisation, 4 runs (20 atoms, 48 k-points): 28 to 52 s each on 4 vCPUs (Intel Xeon), summing to 2.7 min.", "Together these used 2.5 vCPU-hours."]}}